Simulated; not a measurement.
{"formula": "RbTaO3", "space_group": "C2/m", "property": "point defect", "of": {"defect": "W on Ta's site", "site": ["Ta", "4i", 0.2604, 0, 0.6959]}, "method": {"name": "DD-RSH-CAM supercell at one k-point, with the atoms held where r²SCAN left them after a search in PBEsol, and corrected for its size", "program": "VASP 6.6.1, with our DFT code for the band gap and the permittivities, and pydefect 0.10.1 for the correction", "known_error": "Seventeen donors' levels were 0.19 eV from measured ones on average, but the six deeper than 0.1 eV were 0.4 off and the worst 1.7."}, "notes": ["Charges from +1 to −1 were calculated, in a supercell of 60 atoms whose images lie 9.6 Å apart. There, at one mean-value k-point, away from Γ, VASP relaxed eleven defect structures with PBEsol, and then, with r²SCAN, the best at each charge that the defect held. A relaxation stops, often at its first step in the second functional, once it is predicted to gain under 4 meV more in the first or 8 meV in the second, and that gain is counted. One that runs out of steps may have up to 50 meV left. The size correction (after Kumagai and Oba) uses a static permittivity of 8 to 22 by axis. Of two sites it is on the one that is lowest at a charge of +1, by 0.12 eV in PBEsol. Its other charges were started only there, and on another site its levels may differ.", "Where W has a partly filled d or f shell, its levels are less sure, since its structures and spins come from semilocal functionals, and a hybrid too can misplace such a shell.", "Each charge's spin was chosen at a k-point that splits degenerate levels, and in PBEsol unless another came close there, so a higher one may be the true one. Only the nearest neighbours are listed, so longer bonds may be left out.", "Spin–orbit coupling is left out, though it is strong in the 5d shell of W, so any level or spin that involves that shell is less sure.", "The remaining notes are on the crystal's structure and ground state.", "In a wide-gap oxide of Ti, V, Nb, Ta, Mo or W, the gap in r²SCAN is typically 0 to 15% below the measured edge of absorption, by our tests."], "caution": "Some of these results are doubtful; see the notes after them.", "values": {"host_band_gap_eV": 7.0, "stable_charges": [1, 0, -1], "transition_levels": [{"charges": "+1/0", "above_valence_band_eV": 4.55, "below_conduction_band_eV": 2.44}, {"charges": "0/-1", "above_valence_band_eV": 6.21, "below_conduction_band_eV": 0.78}]}, "structure": {"cell": {"a": 9.614, "b": 8.52, "c": 8.169, "beta": 95.06}, "sites": [["Rb", "4g", 0, 0.234, 0], ["Rb", "4i", 0.3382, 0, 0.2608], ["Ta", "4h", 0, 0.1894, 0.5], ["Ta", "4i", 0.2604, 0, 0.6959], ["O", "4i", 0.1227, 0, 0.448], ["O", "4i", 0.3315, 0, 0.909], ["O", "8j", 0.1135, 0.34, 0.3977], ["O", "8j", 0.1197, 0.1672, 0.7111]], "relaxed_in": "r²SCAN", "starting_structure": "a measured one from the Crystallography Open Database"}, "ground_state": {"method": "r²SCAN", "program": "our DFT code", "energy_above_hull_meV_per_atom": 0, "magnetic_order": "none"}, "notes_on_the_results": {"notes": ["VASP then ran DD-RSH-CAM on three of the defect's structures and on the perfect cell, with the atoms held. Those are the states that were stable in r²SCAN or might become so, with any other spin that lay lowest in PBEsol but that neither of the two could hold, and the hybrid hasn't tested any other charge. The valence-band top is the perfect cell's highest level, moved by r²SCAN's step from its k-point to the true top, and the gap of 7.0 eV is DD-RSH-CAM's by our DFT code. These values leave out spin–orbit coupling, which narrows the ground state's gap by 0.03 eV. DD-RSH-CAM's share of exact exchange falls from 100% at short range to 29% at long range, which is the inverse of the crystal's electronic permittivity, and is half way between at 0.4 Å. Where a band edge is made of d levels whose shell isn't full, DD-RSH-CAM's gap can be far too wide: by 1 to 3 eV in the monoxides from MnO to NiO (Liu et al., 2020, J. Phys.: Condens. Matter 32, 015502). In our tests it is 0.7 eV too wide in TiO₂, whose shell is empty, and in LiCoO₂, whose cobalt has no moment, it is 6.5 eV where HSE06 gives 4.2.", "As the Fermi level rises through the gap, the defect's charge goes from +1 to 0, then −1. (+1/0) lies 4.55 eV above the valence-band top and 2.44 eV below the conduction-band bottom. (0/−1) lies 6.21 eV above the valence-band top and 0.78 eV below the conduction-band bottom.", "Counting from the valence-band top, the study from r²SCAN's energies, in HSE06's gap of 5.1 eV, has (+1/0) at 3.83 eV; (0/−1) at 4.71 eV. That puts (+1/0) 1.30 eV and (0/−1) 0.42 eV below HSE06's conduction-band bottom.", "At a charge of +1, it has 5 O at 1.77 to 1.95 Å, where Ta had 5 O at 1.81 to 2.02 Å. At a charge of 0, with one unpaired electron and 82% of the atoms' spin on one W, it has 5 O at 1.76 to 1.99 Å, where Ta had 5 O at 1.81 to 2.02 Å. At a charge of −1, it has 5 O at 1.77 to 2.02 Å, where Ta had 5 O at 1.81 to 2.02 Å.", "At a charge of −1, DD-RSH-CAM leaves a force of 1.5 eV/Å, net of any in the perfect cell, on an atom, so that state might gain up to some tenths of an eV by relaxing.", "In the study in r²SCAN, the last electron at a charge of −1 is bound hardly more deeply, if at all, than one that traps itself in the perfect crystal, which gains 0.36 eV with its self-interaction avoided. So it may belong or pass to the host, and that charge may not be stable."]}, "run_times": {"this_property": ["Our DFT code, r²SCAN DFPT permittivity and Born charges with their ground state (20 atoms, 32 k-points, further k-points of its own for the field's response): 16 s on 16 vCPUs (AMD EPYC).", "Our DFT code, RPA@r²SCAN dielectric matrix at one q-point with its ground state (20 atoms, 2 k-points, 1,390 empty bands, 150 eV screening cutoff): 48 s on 16 vCPUs (Intel Xeon).", "Our DFT code, DD-RSH-CAM single point (20 atoms, 18 k-points): 58 s on 16 vCPUs (AMD EPYC).", "Our DFT code, DD-RSH-CAM's screened stand-in single point with band energies (20 atoms, 18 k-points, bands at 4 k-points): 56 s on 16 vCPUs (AMD EPYC).", "Our DFT code, r²SCAN single point (20 atoms, 32 k-points): 14 s on 4 vCPUs (Intel Xeon 6975P-C).", "Our DFT code, HSE06 single point with band energies (20 atoms, 18 k-points, bands at 4 k-points): 80 s on 16 vCPUs (AMD EPYC).", "Our DFT code, r²SCAN single point with band energies (20 atoms, 75 k-points, bands at 4 k-points): 17 s on 4 vCPUs (Intel Xeon Platinum 8488C).", "Our DFT code, r²SCAN DFPT Γ-point phonons, permittivity and Born charges with their ground state (20 atoms, 32 k-points, further k-points of its own for the field's response): 31 s on 16 vCPUs (AMD EPYC).", "pydefect, finite-size charge corrections, 13 runs: 2 to 4 s each on 4 vCPUs (AMD EPYC), summing to 38 s.", "Its runs, timed or not, include those on the perfect crystal, and the semilocal search for the defect's structures."]}}